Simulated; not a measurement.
{"formula": "Hf4AlN2", "space_group": "Cmcm", "property": "electric field gradients and quadrupole couplings", "method": {"name": "r²SCAN", "program": "dft", "known_error": "In our tests on 74 crystals, 83 quadrupole couplings of various elements lay typically 10% from the measured ones, and within 25% four times in five, though small ones can be far off."}, "notes": ["The gradients are for atoms at rest. Vzz is the tensor's principal value of largest size. A coupling is the size of eQVzz/h, for the isotope's tabulated quadrupole moment Q (Stone, IAEA, INDC(NDS)-0833, 2021). A site's number counts its element's sites in the structure's order.", "Spin–orbit coupling is left out, which can move the gradients at and beside Hf. In our tests it moved some heavy elements' by next to nothing, and Bi's in Bi₂Se₃ by over half."], "caution": "Some of these results are doubtful; see the notes after them.", "values": {"sites": {"Hf1": {"Vzz_1e21_V_per_m2": 7.96, "asymmetry": 0.36, "isotope": "177Hf", "quadrupole_coupling_size_MHz": 649, "highest_NQR_line_MHz": 137}, "Hf2": {"Vzz_1e21_V_per_m2": 20.7, "asymmetry": 0.09, "isotope": "177Hf", "quadrupole_coupling_size_MHz": 1686, "highest_NQR_line_MHz": 361}, "Hf3": {"Vzz_1e21_V_per_m2": -11.7, "asymmetry": 0.61, "isotope": "177Hf", "quadrupole_coupling_size_MHz": 950, "highest_NQR_line_MHz": 196}, "Al": {"Vzz_1e21_V_per_m2": 1.35, "asymmetry": 0.27, "Vzz_axis": "along a", "isotope": "27Al", "quadrupole_coupling_size_MHz": 4.78, "highest_NQR_line_MHz": 1.41}, "N": {"Vzz_1e21_V_per_m2": -1.3, "asymmetry": 0.78, "isotope": "14N", "quadrupole_coupling_size_MHz": 0.643, "highest_NQR_line_MHz": 0.608}}}, "structure": {"cell": {"a": 3.31, "b": 11.13, "c": 11.482}, "sites": [["Hf", "4a", 0, 0, 0], ["Hf", "4c", 0, 0.4163, 0.25], ["Hf", "8f", 0, 0.2633, 0.6057], ["Al", "4c", 0, 0.1072, 0.25], ["N", "8f", 0, 0.3667, 0.0607]], "relaxed_in": "r²SCAN", "starting_structure": "a calculated one from the Alexandria database"}, "ground_state": {"method": "r²SCAN", "program": "dft", "energy_above_hull_meV_per_atom": 71, "magnetic_order": "none"}, "notes_on_the_results": {"notes": ["By Löwdin's projections, Al's p orbital along the axis of Vzz holds 0.78 electrons, and the two across it 0.90 each on average. These counts move charge from anions to cations, so they compare only between sites with like neighbours, and to about 0.03 electron. In our tests an imbalance of under 0.2 electron followed the gradient poorly.", "At Hf1, Hf2, Hf3 and N, a coarser mesh of k-points may change the gradient by up to a quarter, or by 0.04 × 10²¹ V/m² where it is small."]}, "run_times": {"this_property": ["r²SCAN single point with electric field gradients, 2 runs (14 atoms): 13 s (450 k-points) and 30 s (882 k-points) on 16 vCPUs (AMD EPYC).", "r²SCAN single point (14 atoms, 450 k-points): 19 s on 16 vCPUs (AMD EPYC).", "Together these used 17 vCPU-minutes."]}}